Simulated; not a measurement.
{"formula": "K3LiPu2S6", "space_group": "C2/m", "property": "magnetic ordering temperature, exchange couplings and magnons", "method": {"name": "r²SCAN+rVV10 fit to collinear orders' energies, with a classical Monte Carlo", "program": "The DFT code and UppASD 6.0.2", "known_error": "Our tests had too few crystals with such spins to give its error."}, "notes": ["These values belong to the calculated collinear order, which may well not be the real one, and another order would have others.", "The couplings are from the energies of collinear orders, with the relaxed crystal held. 16 runs were made, in cells of up to 24 atoms. The k-meshes have 30 to 80 points.", "The Curie–Weiss temperature is much rougher than an ordering temperature, and can have the wrong sign where couplings compete.", "With the same couplings, quantum spins S would have mean-field and Curie–Weiss temperatures (S + 1)/S times as large as these classical ones.", "The remaining notes are on the crystal's structure and ground state.", "A partly filled 5f shell has several states in r²SCAN, and a calculation can end in one that is up to 0.1 eV per atom above the lowest, with another gap and another ranking of the magnetic orders.", "r²SCAN puts the filled 5f levels of plutonium too high and the empty ones too low, so the real gap may be much wider than r²SCAN's.", "r²SCAN+rVV10 can choose the wrong magnetic order, or give one to a crystal that really has none."], "caution": "Some of these results are doubtful; see the notes after them.", "structure": {"cell": {"a": 6.922, "b": 12.177, "c": 7.563, "beta": 108.02}, "sites": [["K", "2a", 0, 0, 0], ["K", "4g", 0, 0.3412, 0], ["Li", "2d", 0, 0.5, 0.5], ["Pu", "4h", 0, 0.1669, 0.5], ["S", "4i", 0.2208, 0, 0.6977], ["S", "8j", 0.2412, 0.3254, 0.7032]], "relaxed_in": "r²SCAN+rVV10", "starting_structure": "a calculated one from the Alexandria database"}, "values": {"curie_temperature_K": null}, "ground_state": {"method": "r²SCAN+rVV10", "program": "dft", "energy_above_hull_meV_per_atom": 7, "magnetic_order": "ferromagnetic", "kind_of_order_is_decided_in_this_method": false}, "notes_on_the_results": {"notes": ["Because of the f moments of Pu, none of the figures below is given as a value.", "They are fitted to E = −Σ J e·e over pairs of unit vectors, so a positive J favours parallel spins. There are 7 couplings, out to 8.0 Å, which take in those of longer bonds. Of the couplings, 1 is too small to tell from none, and taken as none. The fit misses the energies by 0.01 meV per spin, where those energies span 40 meV per spin. The spins are Pu 4.0 μB, by the orders' net moments. Spin–orbit coupling is left out, and the functional describes the f moments of Pu badly, so what follows may be far from the truth.", "The chief couplings in meV, each with the first atom's number of such neighbours: Pu–Pu +17.5 (2 at 4.01 Å), +6.2 (1 at 4.07 Å), −0.33 (2 at 6.92 Å), +0.12 (4 at 7.00 Å), +0.06 (2 at 7.56 Å), −0.5 (2 at 8.03 Å).", "All of one atom's couplings add up to: Pu +40.1 meV.", "In the model this order is stable against every small turn, so no spiral, canting or other order lies lower.", "In a classical Monte Carlo (UppASD) it orders at 53 K, against 155 K in mean field. In one direction its order has next to no stiffness, since its layers or chains are hardly coupled or since couplings cancel, and a lone layer or chain of such spins never quite orders. So the Monte Carlo's figure is only an estimate: the temperature at which the order spreads across the finite sample that was simulated, or across one of its layers. Whether and where the real crystal orders would depend on its anisotropy and on quantum fluctuations, which are left out. The Curie–Weiss temperature is +155 K for these classical spins.", "Magnons, by UppASD's linear spin-wave theory without anisotropy: their band is 40 meV wide, and the stiffness D of ħω = Dq² is 18 meV Å², the geometric mean of three principal values that run from 1.6 to 85. That is an exchange stiffness A of 0.19 pJ/m.", "The remaining notes are on the crystal's structure and ground state.", "The ground state's moments on plutonium are the spins alone, without the orbital moments that spin–orbit coupling brings. The real moments on plutonium, and their order, may be quite different, or they may vanish.", "The magnetic order is undecided, since the lowest states are too close to rank with confidence."]}, "run_times": {"this_property": ["r²SCAN+rVV10 single point, 16 runs (spin-polarised): from 56 s (24 atoms, 40 k-points) to 11 min (24 atoms, 36 k-points) on 16 vCPUs (Intel Xeon), summing to 47 min.", "UppASD, classical Heisenberg Monte Carlo temperature scan with the model's ground state and spin waves (2 spins and 13 couplings per cell, supercells of some thousands of spins): 30 s on 16 vCPUs (AMD EPYC).", "Together these used 13 vCPU-hours."]}}